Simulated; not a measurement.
{"formula": "Mg2AgAu4Sn", "space_group": "R-3m", "property": "plasma frequency and Fermi velocity", "method": {"name": "r²SCAN", "program": "The DFT code and BoltzTraP2 26.3.1", "known_error": "In our tests on 28 metals, its plasma frequencies missed the measured ones by 13% in the median and were mostly too high, most of all in the magnets Fe and FeSn, at 1.7 and 2.6 times the measured."}, "notes": ["BoltzTraP2 interpolated the bands from 396 irreducible k-points. The sums over the Fermi surface are at 300 K, without spin–orbit coupling. The plasma frequency is Drude's, unscreened. All electrons are taken to have one mean free path λ, which isn't calculated. Correlations that make electrons heavier are left out."], "values": {"plasma_frequency_eV": 7.02, "rms_fermi_velocity_1e5_m_per_s": 11.4, "resistivity_times_mean_free_path_1e-16_ohm_m2": 11.8, "lowest_plasma_frequency_eV": 6.78, "highest_plasma_frequency_eV": 7.14, "resistivity_times_mean_free_path_along_best_axis_1e-16_ohm_m2": 11.4, "resistivity_times_mean_free_path_along_worst_axis_1e-16_ohm_m2": 12.7}, "structure": {"cell": {"a": 4.667, "c": 23.301}, "sites": [["Mg", "6c", 0, 0, 0.2549], ["Ag", "3a", 0, 0, 0], ["Au", "6c", 0, 0, 0.1224], ["Au", "6c", 0, 0, 0.3747], ["Sn", "3b", 0, 0, 0.5]], "relaxed_in": "r²SCAN", "starting_structure": "a calculated one from the Alexandria database"}, "ground_state": {"method": "r²SCAN", "program": "dft", "energy_above_hull_meV_per_atom": 59, "magnetic_order": "none"}, "notes_on_the_results": {"notes": ["The plasma frequency is 7.14 eV in the ab plane and 6.78 along c, with a root mean square of 7.02. On their own k-mesh, these sums have 0.27 states per eV and atom at the Fermi level.", "The resistivity times λ is 11.4 × 10⁻¹⁶ Ω m² in the ab plane and 12.7 along c, with a harmonic mean of 11.8."]}, "run_times": {"this_property": ["r²SCAN single point with band energies, 2 runs (8 atoms, 338 k-points): 22 s (bands at 58 k-points) and 23 s (bands at 144 k-points) on 4 vCPUs (AMD EPYC).", "r²SCAN single point with band energies, 3 runs (8 atoms, 338 k-points): from 11 s to 16 s (both of those: bands at 320 k-points) on 16 vCPUs, summing to 42 s.", "BoltzTraP2, band interpolation and Boltzmann transport, 3 runs (8 atoms, 5 bands): from 11 s (144 irreducible k-points) to 13 s (396 irreducible k-points) on 4 vCPUs (Intel Xeon), summing to 36 s.", "Together these used 17 vCPU-minutes."]}}